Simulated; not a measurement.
{"series": "H going under Cu(111)", "what_changes": "the coverage", "about": "These values are gathered from the members' own records, and the series may have further members that aren't given here. A pair of members is compared in the methods that have both. The methods disagree on it if two put it in opposite orders, each by more than any stated margin, and it's otherwise too close to tell if one is within that margin. Signs are counted likewise. A percentage is null where the mean size is within the margin. Agreement between methods doesn't show that they're right.", "quantities": [{"quantity": "the shallow state's energy over that on the face, in eV", "methods_and_checks": ["Plane-wave PAW DFT in VASP 6.6.1, with its usual datasets at 450 eV. rev-vdW-DF2 made the structures, from the proposals of the learned potential PET-MAD. RPBE, BEEF-vdW and r²SCAN+rVV10 are single points on those, with all lengths scaled to each one's own lattice. The face is an ideal one, in a small cell with no other defect, and energies are electronic unless they say otherwise. The shallow zone is the first 2 to 3 Å under the face, and the deep one the next as many. The values are for one atom going under, while any others stay on the face. Our check against measurements, mostly quoted ones, had only lone atoms in pure metals, with no halogen and only two on a lattice site. It added the interstitials' zero-point energies. For the deepest H's energy against the enthalpy of solution in the bulk, in 14 cases (H), rev-vdW-DF2 was off by a mean 0.11 eV (24% of their mean size), and by 21% in the changes between them, which met our mark. The first figure is 42% in RPBE, 52% in BEEF-vdW and 23% in r²SCAN+rVV10. For the face's state against the deepest, beside the enthalpy of segregation, in 15 cases (C, S, Si and H), rev-vdW-DF2 was off by a mean 0.29 eV (23% of their mean size), and by 56% in the changes between them, which missed our mark. The first figure is 25% in RPBE, 25% in BEEF-vdW and 30% in r²SCAN+rVV10. Those on a lattice site were off by 0.70 eV (50%) and 0.75 eV (79%), against measurements that we had marked beforehand as weak. For the barriers against measured ones, most of which are of diffusion in the bulk and were set beside the inner hop's, in 15 cases (C, H, N and O), rev-vdW-DF2 was off by a mean 0.24 eV (18% of their mean size), and by 34% in the changes between them, which missed our mark. The first figure is 17% in RPBE, 19% in BEEF-vdW and 19% in r²SCAN+rVV10."], "members": [{"member": "2.0 on each nm²", "rev-vdW-DF2": 0.7, "RPBE": 0.67, "BEEF-vdW": 0.69, "r²SCAN+rVV10": 0.78}, {"member": "9.9 on each nm²", "rev-vdW-DF2": 0.58, "RPBE": 0.54, "BEEF-vdW": 0.55, "r²SCAN+rVV10": 0.66}, {"member": "15.8 on each nm²", "note": "The shallow state isn't the lowest that was found. A structure with a further guest on another site lies 0.16 eV lower, in rev-vdW-DF2 on the structures' mesh, and such structures weren't sought for themselves.", "rev-vdW-DF2": 0.37, "RPBE": 0.34, "BEEF-vdW": 0.33, "r²SCAN+rVV10": 0.4}], "agreement": {"margin": 0.05, "all methods": {"on_each_member's_sign": {"agree": 3, "disagree": 0}, "on_each_pair's_order": {"agree": 3, "disagree": 0}}, "RPBE against rev-vdW-DF2": {"on_each_member's_sign": {"agree": 3, "disagree": 0}, "on_each_pair's_order": {"agree": 3, "disagree": 0}, "mean_difference": -0.0333, "mean_absolute_difference_as_percent_of_the_mean_size": 6.1, "mean_absolute_difference_in_changes_between_members_as_percent_of_their_mean_size": 3.0}, "BEEF-vdW against rev-vdW-DF2": {"on_each_member's_sign": {"agree": 3, "disagree": 0}, "on_each_pair's_order": {"agree": 3, "disagree": 0}, "mean_difference": -0.0267, "mean_absolute_difference_as_percent_of_the_mean_size": 4.8, "mean_absolute_difference_in_changes_between_members_as_percent_of_their_mean_size": 9.1}, "r²SCAN+rVV10 against rev-vdW-DF2": {"on_each_member's_sign": {"agree": 3, "disagree": 0}, "on_each_pair's_order": {"agree": 3, "disagree": 0}, "mean_difference": 0.0633, "mean_absolute_difference_as_percent_of_the_mean_size": 11.5, "mean_absolute_difference_in_changes_between_members_as_percent_of_their_mean_size": 15.2}}}, {"quantity": "the deep state's energy over that on the face, in eV", "methods_and_checks": ["Plane-wave PAW DFT in VASP 6.6.1, with its usual datasets at 450 eV. rev-vdW-DF2 made the structures, from the proposals of the learned potential PET-MAD. RPBE, BEEF-vdW and r²SCAN+rVV10 are single points on those, with all lengths scaled to each one's own lattice. The face is an ideal one, in a small cell with no other defect, and energies are electronic unless they say otherwise. The shallow zone is the first 2 to 3 Å under the face, and the deep one the next as many. The values are for one atom going under, while any others stay on the face. Our check against measurements, mostly quoted ones, had only lone atoms in pure metals, with no halogen and only two on a lattice site. It added the interstitials' zero-point energies. For the deepest H's energy against the enthalpy of solution in the bulk, in 14 cases (H), rev-vdW-DF2 was off by a mean 0.11 eV (24% of their mean size), and by 21% in the changes between them, which met our mark. The first figure is 42% in RPBE, 52% in BEEF-vdW and 23% in r²SCAN+rVV10. For the face's state against the deepest, beside the enthalpy of segregation, in 15 cases (C, S, Si and H), rev-vdW-DF2 was off by a mean 0.29 eV (23% of their mean size), and by 56% in the changes between them, which missed our mark. The first figure is 25% in RPBE, 25% in BEEF-vdW and 30% in r²SCAN+rVV10. Those on a lattice site were off by 0.70 eV (50%) and 0.75 eV (79%), against measurements that we had marked beforehand as weak. For the barriers against measured ones, most of which are of diffusion in the bulk and were set beside the inner hop's, in 15 cases (C, H, N and O), rev-vdW-DF2 was off by a mean 0.24 eV (18% of their mean size), and by 34% in the changes between them, which missed our mark. The first figure is 17% in RPBE, 19% in BEEF-vdW and 19% in r²SCAN+rVV10."], "members": [{"member": "2.0 on each nm²", "rev-vdW-DF2": 0.71, "RPBE": 0.67, "BEEF-vdW": 0.68, "r²SCAN+rVV10": 0.8}, {"member": "9.9 on each nm²", "rev-vdW-DF2": 0.61, "RPBE": 0.58, "BEEF-vdW": 0.58, "r²SCAN+rVV10": 0.7}, {"member": "15.8 on each nm²", "note": "The shallow state isn't the lowest that was found. A structure with a further guest on another site lies 0.16 eV lower, in rev-vdW-DF2 on the structures' mesh, and such structures weren't sought for themselves.", "rev-vdW-DF2": 0.39, "RPBE": 0.37, "BEEF-vdW": 0.36, "r²SCAN+rVV10": 0.42}], "agreement": {"margin": 0.05, "all methods": {"on_each_member's_sign": {"agree": 3, "disagree": 0}, "on_each_pair's_order": {"agree": 3, "disagree": 0}}, "RPBE against rev-vdW-DF2": {"on_each_member's_sign": {"agree": 3, "disagree": 0}, "on_each_pair's_order": {"agree": 3, "disagree": 0}, "mean_difference": -0.03, "mean_absolute_difference_as_percent_of_the_mean_size": 5.3, "mean_absolute_difference_in_changes_between_members_as_percent_of_their_mean_size": 6.2}, "BEEF-vdW against rev-vdW-DF2": {"on_each_member's_sign": {"agree": 3, "disagree": 0}, "on_each_pair's_order": {"agree": 3, "disagree": 0}, "mean_difference": -0.03, "mean_absolute_difference_as_percent_of_the_mean_size": 5.3, "mean_absolute_difference_in_changes_between_members_as_percent_of_their_mean_size": 0.0}, "r²SCAN+rVV10 against rev-vdW-DF2": {"on_each_member's_sign": {"agree": 3, "disagree": 0}, "on_each_pair's_order": {"agree": 3, "disagree": 0}, "mean_difference": 0.07, "mean_absolute_difference_as_percent_of_the_mean_size": 12.3, "mean_absolute_difference_in_changes_between_members_as_percent_of_their_mean_size": 18.8}}}, {"quantity": "the barrier from the face to the shallow state, in eV", "methods_and_checks": ["Plane-wave PAW DFT in VASP 6.6.1, with its usual datasets at 450 eV. rev-vdW-DF2 made the structures, from the proposals of the learned potential PET-MAD. RPBE, BEEF-vdW and r²SCAN+rVV10 are single points on those, with all lengths scaled to each one's own lattice. The face is an ideal one, in a small cell with no other defect, and energies are electronic unless they say otherwise. The shallow zone is the first 2 to 3 Å under the face, and the deep one the next as many. The values are for one atom going under, while any others stay on the face. Our check against measurements, mostly quoted ones, had only lone atoms in pure metals, with no halogen and only two on a lattice site. It added the interstitials' zero-point energies. For the deepest H's energy against the enthalpy of solution in the bulk, in 14 cases (H), rev-vdW-DF2 was off by a mean 0.11 eV (24% of their mean size), and by 21% in the changes between them, which met our mark. The first figure is 42% in RPBE, 52% in BEEF-vdW and 23% in r²SCAN+rVV10. For the face's state against the deepest, beside the enthalpy of segregation, in 15 cases (C, S, Si and H), rev-vdW-DF2 was off by a mean 0.29 eV (23% of their mean size), and by 56% in the changes between them, which missed our mark. The first figure is 25% in RPBE, 25% in BEEF-vdW and 30% in r²SCAN+rVV10. Those on a lattice site were off by 0.70 eV (50%) and 0.75 eV (79%), against measurements that we had marked beforehand as weak. For the barriers against measured ones, most of which are of diffusion in the bulk and were set beside the inner hop's, in 15 cases (C, H, N and O), rev-vdW-DF2 was off by a mean 0.24 eV (18% of their mean size), and by 34% in the changes between them, which missed our mark. The first figure is 17% in RPBE, 19% in BEEF-vdW and 19% in r²SCAN+rVV10."], "members": [{"member": "2.0 on each nm²", "rev-vdW-DF2": 0.75, "RPBE": 0.7, "BEEF-vdW": 0.72, "r²SCAN+rVV10": 0.83}, {"member": "9.9 on each nm²", "rev-vdW-DF2": 0.79, "RPBE": 0.73, "BEEF-vdW": 0.73, "r²SCAN+rVV10": 0.89}, {"member": "15.8 on each nm²", "note": "The shallow state isn't the lowest that was found. A structure with a further guest on another site lies 0.16 eV lower, in rev-vdW-DF2 on the structures' mesh, and such structures weren't sought for themselves.", "rev-vdW-DF2": 0.48, "RPBE": 0.42, "BEEF-vdW": 0.41, "r²SCAN+rVV10": 0.53}], "agreement": {"margin": 0.05, "all methods": {"on_each_member's_sign": {"agree": 3, "disagree": 0}, "on_each_pair's_order": {"agree": 2, "disagree": 0, "too_close_to_tell": 1}}, "RPBE against rev-vdW-DF2": {"on_each_member's_sign": {"agree": 3, "disagree": 0}, "on_each_pair's_order": {"agree": 2, "disagree": 0, "too_close_to_tell": 1}, "mean_difference": -0.0567, "mean_absolute_difference_as_percent_of_the_mean_size": 8.4, "mean_absolute_difference_in_changes_between_members_as_percent_of_their_mean_size": 3.2}, "BEEF-vdW against rev-vdW-DF2": {"on_each_member's_sign": {"agree": 3, "disagree": 0}, "on_each_pair's_order": {"agree": 2, "disagree": 0, "too_close_to_tell": 1}, "mean_difference": -0.0533, "mean_absolute_difference_as_percent_of_the_mean_size": 7.9, "mean_absolute_difference_in_changes_between_members_as_percent_of_their_mean_size": 12.9}, "r²SCAN+rVV10 against rev-vdW-DF2": {"on_each_member's_sign": {"agree": 3, "disagree": 0}, "on_each_pair's_order": {"agree": 2, "disagree": 0, "too_close_to_tell": 1}, "mean_difference": 0.0767, "mean_absolute_difference_as_percent_of_the_mean_size": 11.4, "mean_absolute_difference_in_changes_between_members_as_percent_of_their_mean_size": 16.1}}}, {"quantity": "the barrier from the shallow state to the deep state, in eV", "methods_and_checks": ["Plane-wave PAW DFT in VASP 6.6.1, with its usual datasets at 450 eV. rev-vdW-DF2 made the structures, from the proposals of the learned potential PET-MAD. RPBE, BEEF-vdW and r²SCAN+rVV10 are single points on those, with all lengths scaled to each one's own lattice. The face is an ideal one, in a small cell with no other defect, and energies are electronic unless they say otherwise. The shallow zone is the first 2 to 3 Å under the face, and the deep one the next as many. The values are for one atom going under, while any others stay on the face. Our check against measurements, mostly quoted ones, had only lone atoms in pure metals, with no halogen and only two on a lattice site. It added the interstitials' zero-point energies. For the deepest H's energy against the enthalpy of solution in the bulk, in 14 cases (H), rev-vdW-DF2 was off by a mean 0.11 eV (24% of their mean size), and by 21% in the changes between them, which met our mark. The first figure is 42% in RPBE, 52% in BEEF-vdW and 23% in r²SCAN+rVV10. For the face's state against the deepest, beside the enthalpy of segregation, in 15 cases (C, S, Si and H), rev-vdW-DF2 was off by a mean 0.29 eV (23% of their mean size), and by 56% in the changes between them, which missed our mark. The first figure is 25% in RPBE, 25% in BEEF-vdW and 30% in r²SCAN+rVV10. Those on a lattice site were off by 0.70 eV (50%) and 0.75 eV (79%), against measurements that we had marked beforehand as weak. For the barriers against measured ones, most of which are of diffusion in the bulk and were set beside the inner hop's, in 15 cases (C, H, N and O), rev-vdW-DF2 was off by a mean 0.24 eV (18% of their mean size), and by 34% in the changes between them, which missed our mark. The first figure is 17% in RPBE, 19% in BEEF-vdW and 19% in r²SCAN+rVV10."], "members": [{"member": "2.0 on each nm²", "rev-vdW-DF2": 0.34, "RPBE": 0.33, "BEEF-vdW": 0.3, "r²SCAN+rVV10": 0.4}, {"member": "9.9 on each nm²", "rev-vdW-DF2": 0.33, "RPBE": 0.31, "BEEF-vdW": 0.29, "r²SCAN+rVV10": 0.38}], "agreement": {"margin": 0.05, "all methods": {"on_each_member's_sign": {"agree": 2, "disagree": 0}, "on_each_pair's_order": {"agree": 0, "disagree": 0, "too_close_to_tell": 1}}, "RPBE against rev-vdW-DF2": {"on_each_member's_sign": {"agree": 2, "disagree": 0}, "on_each_pair's_order": {"agree": 0, "disagree": 0, "too_close_to_tell": 1}, "mean_difference": -0.015, "mean_absolute_difference_as_percent_of_the_mean_size": 4.5, "mean_absolute_difference_in_changes_between_members_as_percent_of_their_mean_size": null}, "BEEF-vdW against rev-vdW-DF2": {"on_each_member's_sign": {"agree": 2, "disagree": 0}, "on_each_pair's_order": {"agree": 0, "disagree": 0, "too_close_to_tell": 1}, "mean_difference": -0.04, "mean_absolute_difference_as_percent_of_the_mean_size": 11.9, "mean_absolute_difference_in_changes_between_members_as_percent_of_their_mean_size": null}, "r²SCAN+rVV10 against rev-vdW-DF2": {"on_each_member's_sign": {"agree": 2, "disagree": 0}, "on_each_pair's_order": {"agree": 0, "disagree": 0, "too_close_to_tell": 1}, "mean_difference": 0.055, "mean_absolute_difference_as_percent_of_the_mean_size": 16.4, "mean_absolute_difference_in_changes_between_members_as_percent_of_their_mean_size": null}}}]}